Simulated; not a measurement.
{"formula": "AlV3O6", "space_group": "C2", "property": "refractive index and optical absorption", "method": {"name": "r²SCAN+U by independent particles, moved to HSE06's gap, without excitons, local fields, phonons or spin–orbit coupling", "program": "dft", "known_error": "We have no test on magnets, and in our tests on 54 other crystals with direct gaps over 1.2 eV, it missed the refractive index measured below the gap by 3% on average."}, "notes": ["HSE06 can hold up moments and open a false gap in a compound that is really a metal, as many with one d electron or a mixed valence are.", "The onsets share the error of HSE06's gap. In our tests on seven magnetic oxides of Ti or V, HSE06's gap was 0.9 to 2.2 eV wider than the measured one.", "Coordinates of k are in the reciprocal axes of the conventional cell.", "The remaining notes are on the crystal's structure and ground state.", "In our tests on oxides, the gap in r²SCAN with a U missed measured ones by 0.5 eV on average, and was about as often too wide as too narrow.", "r²SCAN+U can choose the wrong magnetic order, or give one to a crystal that really has none.", "With a U, an order of the d orbitals can distort a crystal far more than it really does."], "caution": "Some of these results are doubtful; see the notes after them.", "values": {"refractive_index_at_long_wavelengths": 2.23, "electronic_permittivity": 4.96, "refractive_index_at_589_nm": 2.19, "refractive_index_at_589_nm_by_polarisation": {"at 39° from c": 1.78, "at 39° from a": 2.37, "along b": 2.4}, "birefringence_at_long_wavelengths": 0.15, "birefringence_at_589_nm": 0.621, "abbe_number": null, "onset_of_direct_absorption_at_1_per_μm_eV": 1.9, "onset_above_band_gap_eV": 0.52, "onset_of_direct_absorption_at_10_per_μm_eV": 1.95, "direct_absorption_at_589_nm_per_μm": 7.8, "efficiency_of_an_ideal_solar_cell_0.5_μm_thick_by_direct_absorption_percent": 18.5}, "structure": {"cell": {"a": 10.132, "b": 5.845, "c": 14.361, "beta": 90.18}, "sites": [["Al", "4c", 0.0012, 0, 0.1281], ["Al", "4c", 0.1672, 0.4923, 0.4546], ["V", "2a", 0, 0.4973, 0], ["V", "2b", 0, 0.9888, 0.5], ["V", "4c", 0.0867, 0.2508, 0.667], ["V", "4c", 0.0886, 0.7361, 0.669], ["V", "4c", 0.1656, 0.5052, 0.8279], ["V", "4c", 0.1663, 0.9923, 0.3325], ["V", "4c", 0.2499, 0.2486, 0.9987], ["O", "4c", 0.0024, 0.995, 0.253], ["O", "4c", 0.0146, 0.4923, 0.7398], ["O", "4c", 0.0783, 0.7428, 0.4186], ["O", "4c", 0.08, 0.2369, 0.4182], ["O", "4c", 0.0828, 0.747, 0.9138], ["O", "4c", 0.0837, 0.2503, 0.9138], ["O", "4c", 0.1654, 0.9929, 0.5846], ["O", "4c", 0.1668, 0.4974, 0.063], ["O", "4c", 0.1674, 0.999, 0.0848], ["O", "4c", 0.1735, 0.4935, 0.5792], ["O", "4c", 0.2416, 0.2765, 0.7409], ["O", "4c", 0.2425, 0.724, 0.7434]], "relaxed_in": "r²SCAN+U (U = 1 eV on V)", "starting_structure": "a calculated one from the Materials Project"}, "ground_state": {"method": "r²SCAN+U", "program": "dft", "energy_above_hull_meV_per_atom": 76, "magnetic_order": "ferrimagnetic", "kind_of_order_is_decided_in_this_method": false}, "notes_on_the_results": {"notes": ["Every transition is moved up by 1.18 eV, which makes the least direct gap 1.39 eV, as in HSE06. That is also its band gap, to within 0.02 eV.", "The transition across r²SCAN+U's least direct gap, at a point near k = (0.52, 0, −0.07), is forbidden or nearly so: its Kane energy 2|p|²/m is under 0.01 eV. No transition at that point up to 3.0 eV higher has a mean Kane energy of 1 eV.", "Direct absorption that is under 1 per μm, but can still matter in a thick piece, begins at the least direct gap of 1.39 eV.", "Some polarisation reaches 1 per μm at 1.87 eV, and at 2.05 eV all of them do, a spread of 0.18 eV. The first polarisation lies at 29° from c and the last along b, 90° apart.", "Up to 8 eV, the mean ε₂, smoothed, has peaks of 2.7 at 2.0 eV, 4.1 at 2.8 eV and 2.8 at 5.5 eV.", "Light of 589 nm lies above the direct gap, so the index there is the real part of a complex one, which we haven't tested and which can change fast with the wavelength. The mean index doesn't rise from 656 nm to 486, where it is 2.80 and 2.59, so it has no Abbe number.", "The mean indices, the absorption, its onsets and the efficiency are from n and k averaged over the three principal polarisations, whose permittivities are the eigenvalues of the complex tensor. The electronic permittivity is the mean of those eigenvalues in the static limit, and so needn't be the mean index squared. At 589 nm the three polarisations have indices of 1.80, 2.36 and 2.40, and coefficients 4πk/λ of 18, 2.6 and 2.4 per μm. The principal polarisations aren't all linear here, so their indices differ from those of linear ones, which give the birefringence. The onsets that are given for single polarisations are for linear ones, which needn't be these. Where the polarisations differ much, a real film or powder can be far from their mean, depending on its grains' size and orientation.", "Sunlight (AM1.5G) offers 33.6 mA/cm² above the band gap of 1.38 eV, of which a film 500 nm thick on a mirror, with no reflection at its front, absorbs 18.8. With only the radiative loss of a perfect absorber with that gap, a film's efficiency would be 18.5%. That is as uncertain as the absorption near the edge.", "The shift exceeds the gap that it corrects, so the strength of the absorption near the edge is uncertain. Where that absorption is strong, the index is uncertain too, even at long wavelengths. In a magnet one shift for all transitions is crude, and those within an ion's own shell, which colour many such crystals, are missing.", "The remaining notes are on the crystal's structure and ground state.", "The crystal's relaxation began in space group P-3m1 with 40 atoms in the primitive cell, and didn't keep that symmetry.", "The magnetic order is undecided, since the lowest states are too close to rank with confidence.", "The gap depends on the order: in r²SCAN+U and on the same k-points, another state, with a net moment of 1.0 μB per formula unit, has a gap that is 0.06 eV wider."]}, "run_times": {"this_property": ["HSE06 single point with band energies (40 atoms, 24 k-points, bands at 5 k-points, spin-polarised): 2.4 min on 32 vCPUs (AMD EPYC).", "r²SCAN+U single point with independent-particle optics, 2 runs (40 atoms, 128 k-points, spin-polarised): 6.0 min (1 k-point for the optics, 105 empty bands) and 54 min (161 empty bands) on 16 vCPUs (AMD EPYC).", "Together these used 17 vCPU-hours."]}}